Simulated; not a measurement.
{"formula": "LiFeN", "space_group": "Pnma", "property": "band gap", "method": {"name": "HSE06, without phonons or spin–orbit coupling", "program": "dft", "known_error": "In our tests on 44 magnetic insulators of 3d metals, HSE06 missed the measured gap, mostly an edge of absorption, by 0.7 eV on average, and was usually too wide."}, "notes": ["Whether the gap is direct is judged in the zone of the magnetic cell, which is twice as large as the crystal's primitive cell and folds its bands.", "HSE06 can open a false gap in a magnetic chalcogenide, pnictide or intermetallic compound of V, Cr, Fe, Co or Ni that is really a metal, or make a real gap far too wide: in one of our tests three times the measured one.", "The remaining notes are on the crystal's structure and ground state.", "r²SCAN can choose the wrong magnetic order, or give one to a crystal that really has none."], "caution": "The crystal's structure or ground state is in some doubt; see the notes after the results.", "structure": {"cell": {"a": 9.939, "b": 2.919, "c": 4.649}, "sites": [["Li", "4c", 0.0481, 0.25, 0.1914], ["Fe", "4c", 0.2128, 0.25, 0.7494], ["N", "4c", 0.3539, 0.25, 0.4596]], "relaxed_in": "r²SCAN", "starting_structure": "a calculated one from the Materials Project"}, "values": {"band_gap_eV": 0.82, "gap_type": "direct", "least_direct_gap_eV": 0.82}, "ground_state": {"method": "r²SCAN", "program": "dft", "energy_above_hull_meV_per_atom": 17, "band_gap_eV": 0.41, "magnetic_order": "antiferromagnetic"}, "notes_on_the_results": {"notes": ["The remaining notes are on the crystal's structure and ground state.", "The crystal's relaxation moved far from the starting structure.", "The crystal lies 17 meV per atom above another structure of this formula, one from Alexandria in space group Pmn2_1.", "In its magnetic order, a distortion strains the crystal by up to 0.8% and shifts atoms by up to 0.03 Å, which is averaged out in the structure that is given."]}, "run_times": {"this_property": ["HSE06 single point with band energies, 2 runs (24 atoms, 32 k-points, bands at 6 k-points, spin-polarised): 37 to 54 s each on 16 vCPUs (AMD EPYC).", "PBEsol+U single point, 2 runs (24 atoms, 12 k-points, spin-polarised): 7 s each on 4 vCPUs (AMD EPYC).", "PBEsol+U search for the lowest filling of the orbitals (24 atoms, 12 k-points, spin-polarised, light settings): 7 s on 4 vCPUs (AMD EPYC).", "Together these used 26 vCPU-minutes."]}}